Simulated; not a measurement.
{"formula": "SiC", "space_group": "P6_3mc", "property": "a dopant's or impurity's charge states, levels and formation energy", "of": {"defect": "Zr on Si's site", "site": ["Si", "2a", 0, 0, 0]}, "series": ["Guests on Si's site in SiC (P6_3mc)", "Zr on Si's site in different crystals"], "results": {"r²SCAN": {"method": {"name": "r²SCAN supercell at one k-point, searched from several starting structures in PBEsol, corrected for its size, and set against HSE06's band edges, with the energies of the states that are stable or nearly so from a larger supercell of 184 atoms", "program": "VASP 6.6.1 for the supercells and the alignment of the band edges, and our DFT code for the host's permittivities, gap in HSE06 and competing phases, with our own scripts for the search, the relaxations and the size correction", "known_error": "As it's run here, against 33 measured levels of 4d and 5d metals on a site (21 in Si or Ge), this method was 0.18 eV off on average, or 14% of the gap (35% at worst), and mostly too high, where guessing mid-gap is 26% off. Any that it didn't find in the gap (5) count as at its edge. That passed our mark. The tests of the method as it's run here weren't blind: the calculation, and our rules for which values count, were refined after results on those cases had been seen, though nothing was fitted to them. Formation energies were checked only for 8 interstitial 3d metals in Si, and were 0.43 eV (16%) from measured ones on average, and mostly too low.", "formation_energies": "They are VASP's, all shifted by under 0.01 eV, which is our DFT code's difference from it on single points at a charge of 0, each with its own elements. That is because VASP's PAW files here are lighter."}, "values": {"host_band_gap_in_HSE06_eV": 3.14, "stable_charges": [0], "transition_levels": [], "formation_energy_with_fermi_level_at_valence_band_top_eV": {"0": 3.27, "-1": 6.78}, "formation_energy_with_fermi_level_in_mid_gap_eV": 3.27, "growth_for_these_energies": {"favours_the_defect": "most", "chemical_potentials_from_elements_at_0_K_eV": {"Zr": -2.01, "Si": -0.59}, "in_equilibrium_with": ["solid ZrC from the Materials Project"]}}, "bader_charges": {"method": "Bader's partition of r²SCAN's density in our DFT code, on VASP's structures and spins, in units of e. They are usually much smaller than formal charges.", "by_the_cell's_charge": {"0": {"guest": 2.05, "atom_that_it_replaces": 2.9, "nearest_neighbours": [{"element": "C", "count": 4, "mean_charge": -2.71, "in_the_perfect_crystal": -2.89}]}}}, "second_code": {"method": "Our DFT code repeated the stable states in r²SCAN as single points on VASP's structures and spins, with its own PAW files and its own energies of the elements. It then searched each for a lower electronic state, with the spin free and the atoms held. The structures, the band edges, any change in a larger supercell and any hydrogen-like estimate are taken from the first calculation, so those aren't checked.", "formation_energy_from_the_elements_in_mid_gap": {"VASP_eV": 1.85, "dft_eV": 1.85, "difference_as_percent": 0.2}, "search_by_charge": {"0": "It found no state more than 0.05 eV lower."}}}, "HSE06": {"method": {"name": "HSE06 supercell at one k-point, with the atoms relaxed from where r²SCAN left them after a search in PBEsol, and corrected for its size, with r²SCAN's changes of energy in a larger supercell of 184 atoms", "program": "Our DFT code, after the semilocal runs in VASP 6.6.1, with our own scripts for the search, the relaxations and the size correction", "known_error": "As it's run here, against 33 measured levels of 4d and 5d metals on a site (21 in Si or Ge), this method was 0.12 eV off on average, or 10% of the gap (32% at worst), and mostly too high, where guessing mid-gap is 26% off. Any that it didn't find in the gap (6) count as at its edge. That passed our mark. The tests of the method as it's run here weren't blind: the calculation, and our rules for which values count, were refined after results on those cases had been seen, though nothing was fitted to them."}, "values": {"host_band_gap_eV": 3.14, "stable_charges": [0], "transition_levels": []}}, "DD-RSH-CAM": {"method": {"name": "DD-RSH-CAM supercell at one k-point, with the atoms relaxed from where r²SCAN left them after a search in PBEsol, and corrected for its size, with r²SCAN's changes of energy in a larger supercell of 184 atoms", "program": "Our DFT code, after the semilocal runs in VASP 6.6.1, with our own scripts for the search, the relaxations and the size correction", "known_error": "As it's run here, against 31 measured levels of 4d and 5d metals on a site (21 in Si or Ge), this method was 0.17 eV off on average, or 13% of the gap (32% at worst), and mostly too high, where guessing mid-gap is 25% off. Any that it didn't find in the gap (6) count as at its edge. That passed our mark. It gave no value for 2 more. The tests of the method as it's run here weren't blind: the calculation, and our rules for which values count, were refined after results on those cases had been seen, though nothing was fitted to them."}, "values": {"host_band_gap_eV": 3.34, "stable_charges": [0], "transition_levels": []}}}, "agreement": "The functionals r²SCAN, HSE06 and DD-RSH-CAM agree that this defect stays neutral, with no donor or acceptor level. These results aren't independent: the hybrids start from r²SCAN's structures and spins, or from each other's, and try no other charge, and r²SCAN takes HSE06's band edges.", "formation_energy_from_the_elements_in_mid_gap": {"about": "The guest comes from its element at 0 K, and any atom that it replaces returns to its own, so no compound limits their chemical potentials. The Fermi level is in the middle of HSE06's gap, and each method has its own lowest charge there. The elements have r²SCAN's structures and magnetic orders in each method, but for weak moments and moves worth under 0.05 eV, and any change that r²SCAN found in a larger supercell is added in each. Unless it's noted otherwise, the r²SCAN and rev-vdW-DF2 values are VASP's, shifted by our DFT code's difference from it on single points in r²SCAN. The HSE06 value comes from the same code and supercells as its levels, with no dispersion forces. The rev-vdW-DF2 value comes from single points in VASP on r²SCAN's structures and spins, at each charge within 0.5 eV of the lowest in r²SCAN. HSE06's and rev-vdW-DF2's formation energies haven't been checked against measurements. HSE06's value rests on elemental Zr, and a hybrid is poorly suited to a metal with partly filled d bands.", "r²SCAN": {"program": "VASP, shifted towards our DFT code", "charge": 0, "energy_eV": 1.85}, "HSE06": {"program": "our DFT code", "charge": 0, "energy_eV": 1.93, "by_charge_with_fermi_level_at_valence_band_top_eV": {"0": 1.93}}, "rev-vdW-DF2": {"program": "VASP, shifted towards our DFT code", "charge": 0, "energy_eV": 2.08}, "agreement": {"on_the_sign": "they agree", "spread_eV": 0.23, "spread_as_percent_of_the_mean_size": 12}}, "explaining_quantities": {"about": "These are for the first supercell, and the charges that came out stable, except those whose energy is only an estimate. Each functional relaxes from the last one's structure, and stops once it's predicted to gain under 8 meV more (16 in r²SCAN, after its first step), so distances may be a few hundredths of an Å off its own minimum, or still the last one's. One k-point can split bonds that should be equal, by as much as 6% for a soft centre in a narrow gap, and so a splitting of that size doesn't show a real distortion. A guest's move off its site may be false too. Orbitals are Kohn–Sham ones at the supercell's one k-point, which misses the band edges, and count from that functional's own valence-band top with no correction for the cell's charge, so they aren't transition levels. The nearest atoms needn't all be bonded.", "host_band_edges_on_r²SCAN's_structure_with_the_mean_potentials_aligned": {"r²SCAN": {"valence_band_top_eV": 0.0, "conduction_band_bottom_eV": 2.61}, "HSE06": {"valence_band_top_eV": -0.48, "conduction_band_bottom_eV": 2.66}}, "host_static_permittivity_in_r²SCAN_principal_values": [9.8, 9.8, 10.4], "r²SCAN": {"moments_and_shares": "within VASP's atomic spheres", "nearest_atoms_of_the_replaced_atom_Å": {"C": [1.88, 1.88, 1.88, 1.89]}, "by_charge": {"0": {"no_atom_moved_in_this_functional": true, "nearest_atoms_Å": {"C": [2.1, 2.1, 2.11, 2.13]}, "guest_off_its_site_Å": 0.07, "largest_move_of_a_host_atom_Å": 0.25, "the_cell's_moment_μB": 0, "highest_filled_orbital": {"eV": -0.19, "percent_on_the_guest": 4}, "lowest_empty_orbital": {"eV": 2.93, "percent_on_the_guest": 22}}}}, "HSE06": {"moments_and_shares": "Hirshfeld's and Voronoi's, in our DFT code", "nearest_atoms_of_the_replaced_atom_Å": {"C": [1.88, 1.88, 1.88, 1.89]}, "by_charge": {"0": {"nearest_atoms_Å": {"C": [2.1, 2.1, 2.1, 2.14]}, "guest_off_its_site_Å": 0.07, "largest_move_of_a_host_atom_Å": 0.24, "the_cell's_moment_μB": 0, "highest_filled_orbital": {"eV": -0.2, "percent_on_the_guest": 1}, "lowest_empty_orbital": {"eV": 3.48, "percent_on_the_guest": 7}}}}, "DD-RSH-CAM": {"moments_and_shares": "Hirshfeld's and Voronoi's, in our DFT code", "nearest_atoms_of_the_replaced_atom_Å": {"C": [1.88, 1.88, 1.88, 1.89]}, "by_charge": {"0": {"nearest_atoms_Å": {"C": [2.1, 2.1, 2.1, 2.13]}, "guest_off_its_site_Å": 0.07, "largest_move_of_a_host_atom_Å": 0.24, "the_cell's_moment_μB": 0, "highest_filled_orbital": {"eV": -0.21, "percent_on_the_guest": 1}, "lowest_empty_orbital": {"eV": 3.7, "percent_on_the_guest": 5}}}}}, "structure": {"host": {"relaxed_in": "r²SCAN", "relaxed_by": "our DFT code", "cell": {"a": 3.078, "c": 10.077}, "sites": [["Si", "2a", 0, 0, 0], ["Si", "2b", "1/3", "2/3", 0.2501], ["C", "2a", 0, 0, 0.1874], ["C", "2b", "1/3", "2/3", 0.4381]], "starting_structure": "a calculated one from the Alexandria database"}, "defect_in_r²SCAN": {"supercell_vectors_Å": [[0.0, 0.0, 10.077], [9.233, 5.331, 0.0], [0.0, 10.662, 0.0]], "the_16_nearest_atoms_from_the_guest_by_charge_Å": {"0": [["C", 0.01, -2.01, -0.63], ["C", -1.73, 1.01, -0.63], ["C", 1.74, 1.0, -0.63], ["C", 0.01, 0.0, 2.13], ["C", 0.0, 0.0, -3.02], ["Si", -1.58, 0.92, -2.47], ["Si", 0.01, -1.83, -2.47], ["Si", 1.59, 0.92, -2.47], ["Si", -3.12, 0.01, 0.07], ["Si", -1.55, -2.71, 0.07], ["Si", -1.57, 2.71, 0.07], ["Si", 1.58, 2.7, 0.07], ["Si", 1.56, -2.71, 0.07], ["Si", 3.13, 0.01, 0.07], ["Si", -1.55, -0.89, 2.63], ["Si", 0.0, 1.79, 2.62]]}}}, "notes": {"on all the methods": ["Charges from +2 to −2 were calculated, in a supercell of 96 atoms whose images lie 10.1 Å apart. There, at one mean-value k-point, away from Γ, VASP relaxed 43 defect structures with PBEsol, and then, with r²SCAN, the best at each charge that the defect held. A relaxation stops, often at its first step in the second functional, once it is predicted to gain under 4 meV more in the first or 8 meV in the second (16 after its first step), and that gain is counted. One that runs out of steps may have up to 50 meV left. The size correction (after Kumagai and Oba) uses a static permittivity of 9.8 to 10.4 by axis. Of the structures in PBEsol, 8 began from random distortions on the reported site, at charges of 0 and −1. Where PBEsol left other forms near the best there, the lowest few were relaxed in r²SCAN too. That stage found no clearly lower state that is counted. Each of two sites of Si had its own search through the charges. The numbers here are for the site Si1, on which the defect costs least in r²SCAN, to within 0.1 eV, in mid-gap.", "The levels on the other site are only for information, and are from r²SCAN's energies in the first supercell, counted from HSE06's valence-band top. On Si2 it costs 0.26 eV more in mid-gap, and has no level in the gap.", "An electron that might trap itself beside it wasn't sought.", "Only the nearest neighbours are listed, so longer bonds may be left out.", "An element's sites are numbered in the order in which the structure lists them.", "Every value leaves out spin–orbit coupling, which in r²SCAN hardly changes the host's gap.", "The host was relaxed with its symmetry kept. On a coarser k-mesh that both codes took, VASP's gap with the supercell's PAW files differs from our DFT code's in HSE06 by +0.004 eV (+0.1%), and in DD-RSH-CAM by +0.027 eV (+0.8%).", "DD-RSH-CAM's share of exact exchange comes from the electronic permittivity in r²SCAN, and wasn't made self-consistent. Fitted to the screening in the random-phase approximation on r²SCAN's bands, its inverse range is 1.45 Å⁻¹.", "The search can still miss a lower structure. In 91 settled defects of a random sample, twelve further random starting structures at each charge that they held lowered the least energy at some Fermi level by over 0.1 eV in 11, in r²SCAN's first supercell. The median of those falls was 0.4 eV (17% of the gap), and the largest 1.9 eV. Counting unstable charges too, 27 of 424 states fell by over 0.1 eV. This record's values include no such further random structures.", "To scale any error here, 0.1 eV is 3.2% of this crystal's gap in HSE06. The tests and other runs of ours that the methods' notes cite mostly used earlier builds of the programs."], "on r²SCAN": ["Aligned by the mean electrostatic potential, HSE06's valence-band top lies 0.48 eV below r²SCAN's, and its conduction-band bottom 0.05 eV above r²SCAN's, whose gap is 2.61 eV with the supercell's settings. Unless it is said below, a deep level stays put while those edges move, so its depth changes by that edge's shift.", "With r²SCAN, VASP also relaxed the states that are stable or nearly so in a larger supercell, of 184 atoms whose images lie 13.0 Å apart, and corrected them likewise. That changed their energies by −0.06 eV at 0. The results include those changes, while the structures are the first cell's. Any other charge takes the change of the nearest one that was repeated. Counting from the valence-band top, the first cell alone gave no level in the gap.", "The defect is neutral at every Fermi level, with no level in the gap. No negative state was found to be stable in the gap (though the crossing (0/−1) lies only 0.37 eV inside the conduction band).", "At a charge of 0, it has 4 C at 2.10 to 2.13 Å, where Si had 4 C at 1.88 Å.", "Where Zr has a partly filled d or f shell, its levels are less sure, since r²SCAN misplaces such a shell.", "With the Fermi level at the valence-band top, the formation energy is 10.72 eV at a charge of −2. By these runs that charge is never stable, and in a larger cell the defect may not keep it.", "At a charge of −1, where it isn't stable, the last carriers may be the band's own, which only so small a cell holds near the defect. HSE06 often makes so wide a gap too narrow, by a few tenths of an eV or, in the widest, by over 2 eV, so levels may lie further from one edge or both than is given, and one just inside the true gap may be missed. The edges' error also passes into the formation energies of charged states, and of those with a shallow or localised carrier.", "The chemical potentials rest on energies at 0 K in r²SCAN, by our DFT code, of the elements, the host and any competing phases, each relaxed within its symmetry and searched for lower magnetic states in small cells. Those phases were picked from lists of known and predicted crystals by earlier calculations and learned potentials' estimates, so one may have been missed. Unmeasured cells that seem to be only the host with a little of the guest weren't counted.", "The formation energy depends only on the difference between the two chemical potentials, and other pairs may give the same."], "on HSE06": ["Our DFT code then relaxed the perfect cell and three of the defect's structures in HSE06, on the same lattice. The perfect cell's atoms hardly moved. The valence-band top and the gap of 3.14 eV are HSE06's by our DFT code for the crystal's own cell, whose atoms were relaxed likewise, but on a k-mesh and with its symmetry kept. That hardly changed the gap.", "At each structure's end our DFT code searched for a lower electronic state, with the net spin free. The atoms were held in that search, so it can miss a state that is lower only once they have moved. At a charge of −2 it found a state 0.06 eV lower, with a net moment of 0.0 μB, which isn't counted, since a carrier is in a band or a wide orbital there, which gains too much by exchange with itself in so small a cell.", "With r²SCAN, VASP also relaxed the states that are stable or nearly so in a larger supercell, of 184 atoms whose images lie 13.0 Å apart, and corrected them likewise. That changed their energies by −0.06 eV at 0. HSE06 wasn't run in that cell, and its energies at those charges are given the same changes. Any other charge takes the change of the nearest one that was repeated.", "The defect is neutral at every Fermi level, with no level found in the gap. No positive state was found to be stable in the gap. No negative state was found to be stable in the gap (though the crossing (0/−1) lies only 0.26 eV inside the conduction band).", "Counting from the valence-band top, the study from r²SCAN's energies, in the same gap, has no level in the gap.", "At a charge of 0, it has 4 C at 2.10 to 2.14 Å, where Si had 4 C at 1.88 Å.", "The defect's own relaxation in HSE06 gained 0.00 eV at 0, 0.01 eV at −1 and 0.01 eV at −2.", "Where Zr has a partly filled d or f shell, its levels are less sure, since its starting structures and spins come from semilocal functionals, and a hybrid too can misplace such a shell.", "HSE06 often makes so wide a gap too narrow, by a few tenths of an eV or, in the widest, by over 2 eV, so levels may lie further from one edge or both than is given, and one just inside the true gap may be missed."], "on DD-RSH-CAM": ["Our DFT code then relaxed the perfect cell and three of the defect's structures in DD-RSH-CAM, on the same lattice. The perfect cell's atoms hardly moved. The valence-band top and the gap of 3.34 eV are DD-RSH-CAM's by our DFT code for the crystal's own cell, whose atoms were relaxed likewise, but on a k-mesh and with its symmetry kept. That hardly changed the gap. DD-RSH-CAM's share of exact exchange falls from 100% at short range to 15% at long range, which is the inverse of the crystal's electronic permittivity, and is half way between at 0.3 Å.", "At each structure's end our DFT code searched for a lower electronic state, with the net spin free. The atoms were held in that search, so it can miss a state that is lower only once they have moved. At a charge of −2 it found a state 0.04 eV lower, with a net moment of 0.0 μB, which isn't counted, since a carrier is in a band or a wide orbital there, which gains too much by exchange with itself in so small a cell.", "With r²SCAN, VASP also relaxed the states that are stable or nearly so in a larger supercell, of 184 atoms whose images lie 13.0 Å apart, and corrected them likewise. That changed their energies by −0.06 eV at 0. DD-RSH-CAM wasn't run in that cell, and its energies at those charges are given the same changes. Any other charge takes the change of the nearest one that was repeated.", "The defect is neutral at every Fermi level, with no level found in the gap. No positive state was found to be stable in the gap. No negative state was found to be stable in the gap (though the crossing (0/−1) lies only 0.15 eV inside the conduction band).", "Counting from the valence-band top, the study from r²SCAN's energies, in HSE06's gap of 3.1 eV, has no level in the gap.", "At a charge of 0, it has 4 C at 2.10 to 2.13 Å, where Si had 4 C at 1.88 Å.", "The defect's own relaxation in DD-RSH-CAM gained 0.00 eV at 0, 0.01 eV at −1 and 0.01 eV at −2.", "Where Zr has a partly filled d or f shell, its levels are less sure, since its starting structures and spins come from semilocal functionals, and a hybrid too can misplace such a shell."]}, "run_times": ["HSE06 single point, with a search for lower states, in our DFT code (96 atoms): 147 s on 8 vCPUs (AMD EPYC).", "HSE06 relaxation, with a search for lower states, in our DFT code, 4 runs (96 atoms): 65 to 783 s each on 8 vCPUs (AMD EPYC, Intel Xeon).", "HSE06 band edges of the host in our DFT code, 2 runs (8 atoms): 6 to 9 s each on 16 vCPUs (AMD EPYC).", "HSE06 relaxation of the host's own cell in our DFT code (8 atoms): 11 s on 8 vCPUs (AMD EPYC).", "DD-RSH-CAM single point, with a search for lower states, in our DFT code (96 atoms): 237 s on 8 vCPUs (AMD EPYC).", "DD-RSH-CAM relaxation, with a search for lower states, in our DFT code, 4 runs (96 atoms): 75 to 1,718 s each on 8 vCPUs (AMD EPYC, Intel Xeon).", "DD-RSH-CAM band edges of the host in our DFT code, 2 runs (8 atoms): 7 to 9 s each on 16 vCPUs (AMD EPYC).", "DD-RSH-CAM relaxation of the host's own cell in our DFT code (8 atoms): 19 s on 8 vCPUs (AMD EPYC).", "HSE06 single point of a reference in our DFT code, 2 runs (2 atoms): 7 to 31 s each on 8 vCPUs (AMD EPYC).", "r²SCAN single point, with a search for lower states, in our DFT code, 2 runs (96 atoms): 39 to 62 s each on 8 vCPUs (AMD EPYC).", "r²SCAN single point of a reference in our DFT code, 2 runs (2 atoms): 2 to 11 s each on 8 vCPUs (AMD EPYC, Intel Xeon)."]}